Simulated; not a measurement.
{"formula": "BaSrTe4", "space_group": "P4/nbm", "property": "band gap", "method": {"name": "HSE06, without phonons or spin–orbit coupling, but for the values that name the coupling", "program": "dft", "known_error": "In our tests on 150 semiconductors to which it gave 1 to 4 eV, HSE06 missed the measured gap by 0.3 eV on average, and was up to about 1 eV too narrow in ionic ones."}, "notes": ["HSE06's band edges were sought on its k-mesh, at points where the ground state's bands lie at or near their edges, and where its own levels pointed to a narrower gap. So a place that symmetry doesn't fix is usually taken from those bands, and is only rough.", "The change that spin–orbit coupling makes to the gap is from HSE06 made self-consistent with it.", "In our tests on 16 gaps under 4 eV, HSE06 with the coupling was 0.2 eV narrower than measured on average, and it can be 1 eV narrower in an ionic crystal.", "Coordinates of k are in the reciprocal axes of the conventional cell."], "structure": {"origin_choice": 2, "cell": {"a": 7.109, "c": 8.662}, "sites": [["Ba", "2a", 0.25, 0.25, 0], ["Sr", "2b", 0.25, 0.25, 0.5], ["Te", "8m", 0.1113, 0.8887, 0.2623]], "relaxed_in": "r²SCAN+rVV10", "starting_structure": "a calculated one from the Alexandria database"}, "values": {"band_gap_eV": 1.0, "gap_type": "indirect", "valence_top_at": "Γ", "conduction_bottom_at": "near k = (0.29, 0.25, 0.04)", "least_direct_gap_eV": 1.7, "least_direct_gap_at": "Γ", "band_gap_with_spin_orbit_eV": 0.94, "least_direct_gap_with_spin_orbit_eV": 1.64}, "ground_state": {"method": "r²SCAN+rVV10", "program": "dft", "energy_above_hull_meV_per_atom": 14, "band_gap_eV": 0.63, "band_gap_with_spin_orbit_eV": 0.58, "magnetic_order": "none"}, "run_times": {"this_property": ["HSE06 single point with band energies, 2 runs (12 atoms, bands at 1 k-point): 25 s (8 k-points) and 44 s (32 k-points) on 16 vCPUs (AMD EPYC).", "HSE06+SOC single point with band energies (12 atoms, 8 k-points, bands at 1 k-point): 53 s on 32 vCPUs (AMD EPYC).", "Together these used 47 vCPU-minutes."]}}